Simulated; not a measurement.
{"formula": "BiNpCl2F6", "space_group": "Pmmn", "property": "a calculation that gave no result", "of": {"calculation": "a calculation of field gradients", "settings": {"element": "Bi", "spin_orbit": false}}, "method": {"name": "a calculation of field gradients, for the crystal as relaxed in r²SCAN+rVV10", "program": "dft"}, "notes": ["The remaining notes are on the crystal's structure and ground state.", "A partly filled 5f shell has several states in r²SCAN, and a calculation can end in one that is up to 0.1 eV per atom above the lowest, with another gap and another ranking of the magnetic orders.", "The ground state's moments on neptunium are the spins alone, without the orbital moments that spin–orbit coupling brings. The real moments on neptunium, and their order, may be quite different, or they may vanish.", "r²SCAN puts the filled 5f levels of neptunium too high and the empty ones too low, so the real gap may be much wider than r²SCAN's, as it was by 1.5 to 2 eV in our tests of three dioxides.", "With spin–orbit coupling a gap in r²SCAN+rVV10 is usually too narrow, so it needn't be nearer the real one than the gap without.", "r²SCAN+rVV10 can choose the wrong magnetic order, or give one to a crystal that really has none."], "caution": "The crystal's structure or ground state is in some doubt; see the notes after the results.", "structure": {"origin_choice": 2, "cell": {"a": 7.05, "b": 9.06, "c": 5.898}, "sites": [["Bi", "2a", 0.25, 0.25, 0.091], ["Np", "2b", 0.25, 0.75, 0.3096], ["Cl", "4e", 0.25, 0.0518, 0.8017], ["F", "4e", 0.25, 0.5257, 0.3088], ["F", "4f", 0.5621, 0.25, 0.976], ["F", "4f", 0.5413, 0.25, 0.4471]], "relaxed_in": "r²SCAN+rVV10", "starting_structure": "a calculated one from the Alexandria database"}, "ground_state": {"method": "r²SCAN+rVV10", "program": "dft", "energy_above_hull_meV_per_atom": 110, "magnetic_order": "antiferromagnetic", "kind_of_order_is_decided_in_this_method": false}, "notes_on_the_results": {"notes": ["The electrons settled in another state when they were calculated again.", "The remaining notes are on the crystal's structure and ground state.", "The magnetic order is undecided, since the lowest states are too close to rank with confidence.", "A distortion to a lower symmetry strains the crystal by up to 0.8% and shifts atoms by up to 0.05 Å, which is averaged out in the structure that is given."]}, "run_times": {"this_calculation": ["r²SCAN+rVV10 single point with electric field gradients, 2 runs (40 atoms, 48 k-points, spin-polarised, 800 eV cutoff): 16 to 29 min each on 16 vCPUs (Intel Xeon)."]}}